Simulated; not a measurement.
{"formula": "NaTiS2", "space_group": "R-3m", "property": "altermagnetism and spin splitting", "method": {"name": "r²SCAN", "program": "dft", "known_error": "Its classing of a given order agreed with a second analysis for all 137 antiferromagnets in our tests, so it is as sure as the calculated order and structure."}, "notes": ["The remaining notes are on the crystal's structure and ground state.", "Without a U, r²SCAN can turn an insulating sulfide or selenide with moments into a metal, as r²SCAN did GaV₄S₈ in our tests, though most such metals had no gap in HSE06 either.", "r²SCAN can give a metal moments that are too large, or that the real one lacks, and can choose the wrong order."], "caution": "The crystal's structure or ground state is in some doubt; see the notes after the results.", "values": {"is_altermagnet": false, "largest_spin_moment_within_a_sphere_μB": 0.77}, "structure": {"cell": {"a": 3.587, "c": 19.765}, "sites": [["Na", "3a", 0, 0, 0], ["Ti", "3b", 0, 0, 0.5], ["S", "6c", 0, 0, 0.2374]], "relaxed_in": "r²SCAN", "starting_structure": "a calculated one from the Materials Project"}, "ground_state": {"method": "r²SCAN", "program": "dft", "energy_above_hull_meV_per_atom": 0, "magnetic_order": "antiferromagnetic", "kind_of_order_is_decided_in_this_method": false}, "notes_on_the_results": {"notes": ["In the calculated order, spins are parallel out to 6.21 Å, and opposed in all of the Ti–Ti pairs at 6.91 Å and in none at 7.17 Å. The real crystal's pattern can be another.", "It isn't an altermagnet, since a translation takes one spin's atoms to the other's, which makes the two spins' bands the same at every k-point. None of the orders that were searched is one.", "The remaining notes are on the crystal's structure and ground state.", "The magnetic order is undecided, since the lowest states are too close to rank with confidence.", "The Ti ions lie on a symmetry axis and, by a rough count from the net moment, may have their d level partly filled, and no run started from a Jahn–Teller distortion that alternates from ion to ion. So r²SCAN could have missed a gap that needs such a distortion, or an order of the orbitals or charges."]}}